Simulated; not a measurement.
{"formula": "Hf3Ru3GeAs2", "space_group": "P-62m", "property": "electric field gradients and quadrupole couplings", "method": {"name": "r²SCAN", "program": "dft", "known_error": "In our tests on 74 crystals, 83 quadrupole couplings of various elements lay typically 10% from the measured ones, and within 25% four times in five, though small ones can be far off."}, "notes": ["The gradients are for atoms at rest. Vzz is the tensor's principal value of largest size. A coupling is the size of eQVzz/h, for the isotope's tabulated quadrupole moment Q (Stone, IAEA, INDC(NDS)-0833, 2021).", "Spin–orbit coupling is left out, which can move the gradients at and beside Hf. In our tests it moved some heavy elements' by next to nothing, and Bi's in Bi₂Se₃ by over half."], "caution": "Some of these results are doubtful; see the notes after them.", "values": {"sites": {"Hf": {"Vzz_1e21_V_per_m2": -12.1, "asymmetry": 0.28, "isotope": "177Hf", "quadrupole_coupling_size_MHz": 989, "highest_NQR_line_MHz": 210}, "Ru": {"Vzz_1e21_V_per_m2": -4.87, "asymmetry": 0.16, "isotope": "101Ru", "quadrupole_coupling_size_MHz": 54.2, "highest_NQR_line_MHz": 16.2}, "Ge": {"Vzz_1e21_V_per_m2": -7.95, "asymmetry": 0.0, "isotope": "73Ge", "quadrupole_coupling_size_MHz": 37.7, "highest_NQR_line_MHz": 6.28}, "As": {"Vzz_1e21_V_per_m2": -2.96, "asymmetry": 0.0, "Vzz_axis": "along c", "isotope": "75As", "quadrupole_coupling_size_MHz": 22.3, "highest_NQR_line_MHz": 11.1}}}, "structure": {"cell": {"a": 6.571, "c": 3.874}, "sites": [["Hf", "3f", 0.4214, 0, 0], ["Ru", "3g", 0.7544, 0, 0.5], ["Ge", "1a", 0, 0, 0], ["As", "2d", "1/3", "2/3", 0.5]], "relaxed_in": "r²SCAN", "starting_structure": "a calculated one, made by putting other elements into a structure from the Materials Project or the Crystallography Open Database and relaxing it with the learned potential PET-OMat"}, "ground_state": {"method": "r²SCAN", "program": "dft", "energy_above_hull_meV_per_atom": 0, "magnetic_order": "none"}, "notes_on_the_results": {"notes": ["By Löwdin's projections, As's p orbital along the axis of Vzz holds 1.27 electrons, and the two across it 1.23 each on average. These counts move charge from anions to cations, so they compare only between sites with like neighbours, and to about 0.03 electron. In our tests an imbalance of under 0.2 electron followed the gradient poorly.", "At Hf, Ru and Ge, a coarser mesh of k-points may change the gradient by up to a quarter, or by 0.04 × 10²¹ V/m² where it is small."]}, "run_times": {"this_property": ["r²SCAN single point with electric field gradients (9 atoms, 3,549 k-points): 28 s on 16 vCPUs (AMD EPYC).", "r²SCAN single point with electric field gradients (9 atoms, 1,700 k-points): 92 s on 4 vCPUs (AMD EPYC).", "r²SCAN single point (9 atoms, 832 k-points): 52 s on 4 vCPUs (AMD EPYC).", "Together these used 17 vCPU-minutes."]}}